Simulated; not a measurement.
{"formula": "CaGe7N10", "space_group": "Pc", "property": "spin–orbit splittings at the band edges", "method": {"name": "r²SCAN with spin–orbit coupling", "program": "dft", "known_error": "In our tests on 11 semiconductors with no atom heavier than tellurium, r²SCAN's split-off energies were typically 5% under the measured ones (in Carrier and Wei, arXiv:cond-mat/0403409), while its gaps are usually too narrow, and its spin splittings have had only one test against measurement (Sakano et al., arXiv:1205.3005)."}, "notes": ["The bands, and so the gap, were made self-consistent with spin–orbit coupling, with no atom moved.", "Coordinates of k are in the reciprocal axes of the conventional cell.", "The remaining notes are on the crystal's structure and ground state.", "The gap in r²SCAN is typically 20 to 30% too narrow, by our tests."], "values": {"r²SCAN_gap_without_the_coupling_eV": 2.75, "r²SCAN_gap_with_the_coupling_eV": 2.75, "valence_top_at": "zone-boundary point k = (0.5, 0, 0)", "conduction_bottom_at": "Γ", "valence_spin_splitting_meV": 0, "valence_spin_splitting_coefficient_α_eV_Å": "under 0.05", "conduction_spin_splitting_meV": 0, "conduction_spin_splitting_coefficient_α_eV_Å": "under 0.05"}, "structure": {"cell": {"a": 7.145, "b": 7.166, "c": 10.172, "beta": 105.13}, "sites": [["Ca", "2a", -0.0035, 0.0147, -0.0012], ["Ge", "2a", 0.0508, 0.3745, 0.8215], ["Ge", "2a", 0.237, 0.3652, 0.141], ["Ge", "2a", 0.3568, 0.0271, 0.8076], ["Ge", "2a", 0.4147, 0.3696, 0.4454], ["Ge", "2a", 0.5533, 0.025, 0.1145], ["Ge", "2a", 0.6032, 0.3764, 0.7502], ["Ge", "2a", 0.7888, 0.3939, 0.0593], ["N", "2a", 0.0149, 0.3718, 0.0003], ["N", "2a", 0.1327, 0.1394, 0.8063], ["N", "2a", 0.1941, 0.4148, 0.3088], ["N", "2a", 0.3264, 0.1256, 0.1525], ["N", "2a", 0.4023, 0.4591, 0.6108], ["N", "2a", 0.4455, 0.1182, 0.4608], ["N", "2a", 0.583, 0.1252, 0.7697], ["N", "2a", 0.6141, 0.4965, 0.9094], ["N", "2a", 0.7607, 0.153, 0.1016], ["N", "2a", 0.8214, 0.4195, 0.6914]], "relaxed_in": "r²SCAN", "starting_structure": "a calculated one from the Alexandria database"}, "ground_state": {"method": "r²SCAN", "program": "dft", "energy_above_hull_meV_per_atom": 75, "magnetic_order": "none"}, "notes_on_the_results": {"notes": ["Without the coupling, neither edge is a threefold level that lies clear of the other bands, so no split-off energy is given.", "Spins at the valence edge: the band's two branches lie within 1 meV of each other. Near the zone-boundary point k = (0.5, 0, 0) they have no splitting that is linear in k, or one with a coefficient under 0.05 eV Å.", "Spins at the conduction edge: the band's two branches lie within 1 meV of each other. Near Γ they have no splitting that is linear in k, or one with a coefficient under 0.05 eV Å."]}, "run_times": {"this_property": ["r²SCAN+SOC single point with band energies (36 atoms, 24 k-points, with a search for the band edges over many further k-points): 4.0 min on 16 vCPUs (AMD EPYC)."]}}